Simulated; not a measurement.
{"formula": "K2RaBr6", "space_group": "P-1", "property": "electric field gradients and quadrupole couplings", "method": {"name": "r²SCAN+rVV10", "program": "dft", "known_error": "In our tests on 74 crystals, 83 quadrupole couplings of various elements lay typically 10% from the measured ones, and within 25% four times in five, though small ones can be far off."}, "notes": ["The gradients are for atoms at rest. Vzz is the tensor's principal value of largest size. A coupling is the size of eQVzz/h, for the isotope's tabulated quadrupole moment Q (Stone, IAEA, INDC(NDS)-0833, 2021). A site's number counts its element's sites in the structure's order.", "We haven't compared a gradient at Ra with measurement, so the known error doesn't cover it.", "The values leave out spin–orbit coupling.", "The remaining notes are on the crystal's structure and ground state.", "Nearly all the compounds of Ra from which the hull is built are copies of like elements' compounds, so a missing competing phase is likelier than usual.", "The gap of a halide in r²SCAN+rVV10 is typically 25 to 35% too narrow, by our tests."], "caution": "Some of these results are doubtful; see the notes after them.", "structure": {"cell": {"a": 4.745, "b": 8.093, "c": 8.912, "alpha": 69.95, "beta": 82.84, "gamma": 75.86}, "sites": [["K", "2i", 0.2306, 0.6101, 0.7108], ["Ra", "1a", 0, 0, 0], ["Br", "2i", 0.1642, 0.66, 0.3269], ["Br", "2i", 0.304, 0.1009, 0.5504], ["Br", "2i", 0.358, 0.2631, 0.0716]], "relaxed_in": "r²SCAN+rVV10", "starting_structure": "a guess, made by putting other elements into another crystal's structure, with its cell estimated from like compounds, by learned potentials and a fit to DFT's volumes"}, "values": {"sites": {"K": {"Vzz_1e21_V_per_m2": 0.74, "asymmetry": 0.31, "isotope": "39K", "quadrupole_coupling_size_MHz": 1.08, "highest_NQR_line_MHz": 0.547}, "Ra": {"Vzz_1e21_V_per_m2": 18.4, "asymmetry": 0.86}, "Br1": {"Vzz_1e21_V_per_m2": 17.7, "asymmetry": 0.25, "Vzz_axis": "towards a neighbouring Br", "isotope": "79Br", "quadrupole_coupling_size_MHz": 132, "highest_NQR_line_MHz": 66.8}, "Br2": {"Vzz_1e21_V_per_m2": 86.8, "asymmetry": 0.09, "Vzz_axis": "towards a neighbouring Br", "isotope": "79Br", "quadrupole_coupling_size_MHz": 648, "highest_NQR_line_MHz": 324}, "Br3": {"Vzz_1e21_V_per_m2": -5.43, "asymmetry": 0.23, "Vzz_axis": "at 84° to its shortest bond (to Ra)", "isotope": "79Br", "quadrupole_coupling_size_MHz": 40.5, "highest_NQR_line_MHz": 20.4}}}, "ground_state": {"method": "r²SCAN+rVV10", "program": "dft", "energy_above_hull_meV_per_atom": 48, "magnetic_order": "none"}, "notes_on_the_results": {"notes": ["By Löwdin's projections, Br1's p orbital along the axis of Vzz holds 1.74 electrons, and the two across it 1.90 each on average; Br2's p orbital along the axis of Vzz holds 1.20 electrons, and the two across it 1.95 each on average; Br3's p orbital along the axis of Vzz holds 1.90 electrons, and the two across it 1.84 each on average. These counts move charge from anions to cations, so they compare only between sites with like neighbours, and to about 0.03 electron. In our tests such counts followed large changes of a gradient, but not always those of about 10%.", "Where the asymmetry is near 1, Vzz's sign and axis say little."]}, "run_times": {"this_property": ["r²SCAN+rVV10 single point with electric field gradients (9 atoms, 140 k-points): 13 s on 16 vCPUs (Intel Xeon).", "r²SCAN+rVV10 single point (9 atoms, 140 k-points): 14 s on 16 vCPUs (Intel Xeon).", "Together these used 7.2 vCPU-minutes."]}}